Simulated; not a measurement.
{"formula": "ScI3", "space_group": "R-3", "property": "doping limits", "method": {"name": "r²SCAN+rVV10 supercells of the charged native defects, at one k-point, corrected for their size, and set against HSE06's band edges", "program": "VASP 6.6.1, with our DFT code for the band edges and the permittivity, and pydefect 0.10.1 for the correction", "known_error": "Where two crystals' limits differed by 0.75 eV or more, the one with the lower value had reached the higher measured carrier density in 26 of 26 p-type pairs, mostly against three oxides, and 36 of 47 n-type ones, and in wide gaps the limits can be too hopeful by 0.7 eV or more."}, "notes": ["The limits are from vacancies of Sc and I; interstitial Sc and I; the antisites I on Sc and Sc on I. Net charges are in brackets, with any spin. With its electrons paired, each is taken at its usual charges, or, if it has none, at growing charges of both signs, up to one that is too great for it, and beyond 4 only as far as its ions' full charges lead. Unpaired electrons are tried where one of those states has a level for them. A listed state needn't be the defect's stable one anywhere in the gap, and at a high charge may include carriers that the host traps beside it. The supercell has 48 atoms, and its images lie 12.9 Å apart. There, at one mean-value k-point, away from Γ, VASP relaxed 36 defect structures with PBEsol, and then, with r²SCAN+rVV10, each defect's best at each charge that it held. A relaxation stops, often at its first step in the second functional, once it is predicted to gain under 4 meV more in the first or 8 meV in the second, and that gain is counted. One that runs out of steps may have up to 50 meV left. The size correction (after Kumagai and Oba) uses a static permittivity of 5.0 to 10.1 by axis.", "A limit is the Fermi level at which the first of these native defects costs nothing, and says nothing of whether a dopant dissolves or is shallow. The growth may be as rich in I as the element is at 0 K, and isn't limited by the hot gas.", "The remaining notes are on the crystal's structure and ground state.", "The gap of a halide in r²SCAN+rVV10 is typically 25 to 35% too narrow, by our tests.", "With spin–orbit coupling a gap in r²SCAN+rVV10 is usually too narrow, so it needn't be nearer the real one than the gap without."], "caution": "Some of these results are doubtful; see the notes after them.", "structure": {"cell": {"a": 7.173, "c": 20.402}, "sites": [["Sc", "6c", 0, 0, 0.1664], ["I", "18f", 0.0007, 0.3459, 0.4182]], "relaxed_in": "r²SCAN+rVV10", "starting_structure": "a calculated one from the Materials Cloud three-dimensional crystals database, as copied in the data set Massive Atomic Diversity"}, "values": {"host_band_gap_eV": 3.04, "p_type_limit_above_valence_band_eV": 0.04, "n_type_limit_below_conduction_band_eV": -0.7, "growth_for_these_limits": "the best for each doping", "are_only_lower_bounds": true}, "ground_state": {"method": "r²SCAN+rVV10", "program": "our DFT code", "energy_above_hull_meV_per_atom": 0, "magnetic_order": "none"}, "notes_on_the_results": {"notes": ["Aligned by the mean electrostatic potential, HSE06's valence-band top lies 0.31 eV below r²SCAN+rVV10's, and its conduction-band bottom 0.40 eV above r²SCAN+rVV10's, whose gap is 2.33 eV with the supercell's settings. These values leave out spin–orbit coupling, which narrows the ground state's gap by 0.35 eV. The chemical potentials are bounded by the crystal's competing phases, calculated in our DFT code with r²SCAN+rVV10 at 0 K. Any lower form of its own formula is ignored.", "p-type limit: 0.04 eV, counted from the valence-band top into the gap. With the Fermi level there, interstitial Sc (3+) costs nothing. The mean of this limit and that from DD-RSH-CAM's edge is too near zero to tell whether p-type doping is hindered. This is in the growth that favours p-type doping most, with chemical potentials, counted from the elements at 0 K, of −5.75 eV for Sc and 0.00 eV for I, in equilibrium with elemental I.", "In that growth, with the Fermi level at the valence-band top, the formation energies, in the order in which the donors would pin it, are −0.13 eV for interstitial Sc (3+), 1.60 eV for Sc on I (4+), 0.92 eV for I on Sc (2+), 0.60 eV for the I vacancy (+), 1.25 eV for interstitial Sc (2+, spin 1/2), 0.75 eV for interstitial I (+), 2.65 eV for Sc on I (3+, spin 1/2), 1.08 eV for I on Sc (+, spin 1/2) and 5.06 eV for Sc on I (2+). Interstitial Sc (3+) has 6 I at 2.93 Å.", "n-type limit: −0.70 eV, counted from the conduction-band bottom into the gap, and so inside the band. Only with the Fermi level there would the Sc vacancy (3−) cost nothing. In a gap this wide, the error in that edge leaves it open whether n-type doping is hindered. This is in the growth that favours n-type doping most, with chemical potentials, counted from the elements at 0 K, of −0.32 eV for Sc and −1.81 eV for I, in equilibrium with solid Sc₁₂I₂₅ from the Materials Project.", "In that growth, with the Fermi level at the conduction-band bottom, the formation energies, in the order in which the acceptors would pin it, are 2.10 eV for the Sc vacancy (3−), 5.35 eV for I on Sc (4−), 3.54 eV for the Sc vacancy (2−, spin 1/2), 5.66 eV for I on Sc (3−, spin 1/2), 2.38 eV for interstitial I (−), 5.55 eV for I on Sc (2−) and 7.08 eV for I on Sc (−, spin 1/2). Where a defect costs more at a greater charge, by these energies it never takes that charge with the Fermi level in the gap. Around the Sc vacancy (3−), its 6 nearest I (at first 2.88 Å away) move about 0.1 Å outwards.", "HSE06 often falls short in a gap this wide. DD-RSH-CAM, a hybrid whose exact exchange follows the crystal's screening in r²SCAN, puts the band edges 4.0 eV apart, by our DFT code and without spin–orbit coupling. With its edges in place of HSE06's, the same defects would give a p-type limit of 0.38 eV and an n-type limit of −0.10 eV. In our tests on four oxides and nitrides, published n-type limits lay within about 0.2 eV of DD-RSH-CAM's, and three p-type ones between the two hybrids'.", "I on Sc (4+) and I on Sc (3+) are left out, since each doesn't hold that charge here, and takes electrons from the valence band or from distant atoms. The I vacancy (−), Sc on I (2−) and Sc on I (−) are left out, since each doesn't hold that charge here, and gives electrons to the conduction band or to distant atoms. Whether a defect holds a charge was tested only in PBEsol or r²SCAN, so a state that is left out might be held with the Fermi level between r²SCAN's band edge and HSE06's. Both limits lie beyond r²SCAN's own band edges, so such a state could pin the Fermi level sooner.", "A self-trapped electron in the perfect crystal, which isn't counted here, costs nothing with the Fermi level 0.18 eV below the conduction-band bottom, so by this method it pins the Fermi level there first."]}, "run_times": {"this_property": ["Our DFT code, r²SCAN single point, 2 runs (8 atoms): 8 s (50 k-points) and 11 s (162 k-points) on 4 vCPUs (AMD EPYC).", "Our DFT code, r²SCAN single point with band energies, 3 runs (8 atoms, 50 k-points): from 12 s (bands at 19 k-points) to 16 s (bands at 41 k-points) on 4 vCPUs (AMD EPYC), summing to 41 s.", "Our DFT code, HSE06 single point with band energies (8 atoms, 50 k-points, bands at 3 k-points): 2.4 min on 16 vCPUs (Intel Xeon).", "Our DFT code, r²SCAN single point with band energies (8 atoms, 4×4×4 k-mesh, bands at 4 k-points): 8 s on 4 vCPUs (Intel Xeon).", "Our DFT code, r²SCAN DFPT Γ-point phonons, permittivity and Born charges with their ground state (8 atoms, 4×4×4 k-mesh, further k-points of its own for the field's response): 45 s on 16 vCPUs (Intel Xeon).", "pydefect, finite-size charge corrections, 53 runs: 1 to 4 s each on 4 vCPUs, summing to 2.3 min.", "Our DFT code, r²SCAN DFPT permittivity and Born charges with their ground state (8 atoms, 4×4×4 k-mesh, further k-points of its own for the field's response): 17 s on 16 vCPUs (AMD EPYC).", "Our DFT code, RPA@r²SCAN dielectric matrix at one q-point with its ground state (8 atoms, 4 k-points, 1,264 empty bands, 150 eV screening cutoff): 42 s on 16 vCPUs (Intel Xeon).", "Our DFT code, DD-RSH-CAM single point (8 atoms, 50 k-points): 61 s on 16 vCPUs (Intel Xeon).", "Our DFT code, DD-RSH-CAM's screened stand-in single point with band energies (8 atoms, 50 k-points, bands at 3 k-points): 2.1 min on 16 vCPUs (Intel Xeon).", "Its runs, timed or not, include those on the perfect crystal, and any on an element, but not those behind its hull of competing phases."]}}